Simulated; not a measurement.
{"formula": "C11H10Cu2I2N2S", "space_group": "P-1", "property": "point defect", "of": {"defect": "S vacancy"}, "method": {"name": "r²SCAN+rVV10 supercell at one k-point, searched from several starting structures in PBEsol, corrected for its size, and set against HSE06's band edges", "program": "VASP 6.6.1, with our DFT code for the band edges and the permittivity, and pydefect 0.10.1 for the correction", "known_error": "Seven anion vacancies' levels were 0.6 eV from measured ones on average; formation energies were 0.5 eV off for Schottky and Frenkel pairs, nearly all in halides, and a like calculation of neutral oxygen vacancies was 0.8 eV off."}, "notes": ["Charges from +2 to −2 were calculated, in a supercell of 112 atoms whose images lie 9.2 Å apart. There, at one mean-value k-point, away from Γ, VASP relaxed 15 defect structures with PBEsol, and then, with r²SCAN+rVV10, the best at each charge that the defect held. A relaxation stops, often at its first step in the second functional, once it is predicted to gain under 4 meV more in the first or 8 meV in the second, and that gain is counted. One that runs out of steps may have up to 50 meV left. The size correction (after Kumagai and Oba) uses a static permittivity of 3.7 to 5.1 by axis.", "Only the nearest neighbours are listed, so longer bonds may be left out.", "The remaining notes are on the crystal's structure and ground state.", "r²SCAN binds monovalent Cu in halides too weakly against divalent Cu and the metal, by 0.3 to 0.5 eV for each Cu atom in our tests against measurement. So it makes the real CuCl, CuBr and CuI unstable, and halides with less Cu too stable.", "r²SCAN+rVV10 puts Cu's and Ag's filled d levels too high, so such a compound's gap is typically 0.6 to 1.1 eV too narrow, and can close."], "caution": "Some of these results are doubtful; see the notes after them.", "values": {"stable_charges": null, "transition_levels": null, "formation_energy_with_fermi_level_at_valence_band_top_eV": null, "formation_energy_with_fermi_level_in_mid_gap_eV": null}, "structure": {"cell": {"a": 7.62, "b": 8.358, "c": 11.757, "alpha": 93.45, "beta": 91.34, "gamma": 109.84}, "sites": [["N", "2i", 0.1274, 0.4238, 0.3769], ["N", "2i", 0.2003, 0.22, 0.1219], ["H", "2i", 0.0173, 0.297, 0.0259], ["H", "2i", 0.0209, 0.1927, 0.4487], ["H", "2i", 0.0929, 0.888, 0.2863], ["H", "2i", 0.1167, 0.3822, 0.7706], ["H", "2i", 0.2057, 0.6509, 0.2997], ["H", "2i", 0.2273, 0.1561, 0.7989], ["H", "2i", 0.2631, 0.9471, 0.9321], ["H", "2i", 0.3068, 0.856, 0.6078], ["H", "2i", 0.4131, 0.0735, 0.3179], ["H", "2i", 0.4937, 0.0875, 0.1757], ["Cu", "2i", 0.3916, 0.4476, 0.4122], ["Cu", "2i", 0.4302, 0.4095, 0.0804], ["C", "2i", 0.0155, 0.715, 0.5991], ["C", "2i", 0.0283, 0.2005, 0.0805], ["C", "2i", 0.0704, 0.9719, 0.2251], ["C", "2i", 0.0872, 0.541, 0.3181], ["C", "2i", 0.092, 0.4769, 0.7199], ["C", "2i", 0.1064, 0.0512, 0.8212], ["C", "2i", 0.1275, 0.9344, 0.8945], ["C", "2i", 0.1994, 0.7423, 0.6319], ["C", "2i", 0.2212, 0.1073, 0.1936], ["C", "2i", 0.239, 0.6212, 0.6943], ["C", "2i", 0.4156, 0.1348, 0.2383], ["S", "2i", 0.4671, 0.6352, 0.7374], ["I", "2i", 0.3738, 0.6939, 0.0658], ["I", "2i", 0.3974, 0.2275, 0.563]], "relaxed_in": "r²SCAN+rVV10", "starting_structure": "a measured one from the Crystallography Open Database"}, "ground_state": {"method": "r²SCAN+rVV10", "program": "our DFT code", "energy_above_hull_meV_per_atom": 224, "magnetic_order": "none"}, "notes_on_the_results": {"notes": ["The band edges are HSE06's, by our DFT code, 2.8 eV apart. Aligned by the mean electrostatic potential, HSE06's valence-band top lies 0.69 eV below r²SCAN+rVV10's, and its conduction-band bottom 0.33 eV above r²SCAN+rVV10's, whose gap is 1.76 eV with the supercell's settings. These values leave out spin–orbit coupling, which narrows the ground state's gap by 0.04 eV. Unless it is said below, a deep level stays put while those edges move, so its depth changes by that edge's shift.", "The defect's levels aren't settled, since at a charge of +2 a run didn't finish or didn't settle.", "The study goes on without counting those runs of the defect, so none of the numbers below is settled. That leaves no calculated state at a charge of +2, though one there may be stable. It may lie far lower, so any formation energy below may be far too high, and any charge beyond those that were calculated is a guess. The states that are counted give no level in the gap.", "At a charge of 0, one H atom nearby moves 1.9 Å, and then has 1 C at 1.10 Å, while 6 other H atoms move 1.0 to 1.8 Å, and two C have formed a bond of 1.52 Å.", "Formation energy, not settled: 0.19 eV with the Fermi level in mid-gap (0.19 eV at the valence-band top and 0.19 eV at the conduction-band bottom), with a chemical potential, counted from the element at 0 K, of −0.67 eV for S, in equilibrium with elemental C, elemental Cu, I₂ gas at 1000 K and 1 bar, solid CH₄ from the Materials Project, solid Cu₃S₂ (structure by analogy) and solid NH₄I from the Materials Project. By these energies the crystal can't form from H₂, I₂ and N₂ at 1000 K and 1 bar (−0.71 eV for H, −1.06 eV for I and −1.03 eV for N), so, of the growths that its competing phases allow, the one that needs the least of those gases is taken, whether or not it is the best. These energies put the crystal 224 meV per atom above its competing phases of other formulas, so it is taken as level with them, which narrows the chemical potentials' range or fixes them.", "At a charge of +2 and −2 at least one starting structure didn't settle, or rearranged the whole cell, and is left out."]}, "run_times": {"this_property": ["Our DFT code, r²SCAN single point, 2 runs (56 atoms): 11 s (18 k-points) and 24 s (60 k-points) on 16 vCPUs (AMD EPYC).", "Our DFT code, r²SCAN single point with band energies, 3 runs (56 atoms): from 30 s (18 k-points, bands at 64 k-points) to 48 s (32 k-points, bands at 4 k-points) on 16 vCPUs, summing to 1.8 min.", "Our DFT code, HSE06 single point with band energies (56 atoms, 18 k-points, bands at 3 k-points): 7.6 min on 32 vCPUs (Intel Xeon).", "Our DFT code, r²SCAN DFPT Γ-point phonons, permittivity and Born charges with their ground state (56 atoms, 24 k-points, further k-points of its own for the field's response): 13 min on 16 vCPUs (Intel Xeon).", "pydefect, finite-size charge corrections, 14 runs: 2 to 3 s each on 4 vCPUs, summing to 36 s.", "Its runs, timed or not, include those on the perfect crystal, and any on an element, but not those behind its hull of competing phases."]}}